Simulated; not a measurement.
{"formula": "BaIn", "space_group": "Cmcm", "property": "Bader charges", "method": {"name": "r²SCAN, with Bader's analysis of the density", "program": "our DFT code", "known_error": "In our tests on over 100 crystals, our DFT code's and VASP's mean charges of an element differed by 0.01 e in the median, and by about 0.3 e at most, in perchlorates, where our DFT code's match a calculation with all the electrons."}, "notes": ["Sites are numbered by element in the order of the structure's list, and are given only where an element's atoms differ by 0.05 e or more.", "A Bader charge is not an oxidation state: in a salt it's usually smaller, and in an alloy it also counts how the atoms share the space.", "Our own script averages the atoms' charges, and gives any maximum of the density on a bond between two like atoms of a non-metal or metalloid to those atoms.", "Electrons between the atoms, as in an electride, count as an atom's unless the density has a maximum there."], "structure": {"cell": {"a": 8.243, "b": 12.696, "c": 5.579}, "sites": [["Ba", "4c", 0, 0.1264, 0.25], ["Ba", "4c", 0, 0.678, 0.25], ["In", "8g", 0.198, 0.4233, 0.25]], "relaxed_in": "r²SCAN", "starting_structure": "a calculated one from the Materials Project"}, "values": {"mean_charges_e": {"Ba": 1.06, "In": -1.06}, "charges_of_unlike_sites_e": {"Ba1": 1.09, "Ba2": 1.04}, "mean_basin_volumes_Å3": {"Ba": 31.3, "In": 41.7}}, "ground_state": {"method": "r²SCAN", "program": "our DFT code", "energy_above_hull_meV_per_atom": 0, "magnetic_order": "none"}, "run_times": {"this_property": ["Our DFT code, r²SCAN single point with Bader charges (8 atoms, 288 k-points): 17 s on 4 vCPUs (AMD EPYC)."]}}